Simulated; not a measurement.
{"formula": "SiC", "crystal": "4H-SiC", "space_group": "P6_3mc", "property": "how much a point defect lowers the lattice thermal conductivity", "of": {"defect": "Mo on C's site", "site": "2b (0.3333, 0.6667, 0.4381)", "charge": 2, "unpaired_electrons": 0, "guest's_distance_from_that_site_in_r²SCAN_Å": 1.54, "masses_amu": {"Mo": 96.0, "C": 12.0}, "1e20_per_cm3_as_percent_of_the_atoms": 0.1}, "series": ["Defects on C's site in 4H-SiC, at a charge of +2, as scatterers of heat", "Mo on C's site in 4H-SiC, at each charge, as a scatterer of heat", "Mo on C's site in different crystals, at a charge of +2, as a scatterer of heat"], "method": {"programs": "VASP 6.6.1 for the forces, phono3py 4.13 for three-phonon scattering and the Boltzmann equation, FourPhonon 1.3 for four-phonon scattering, and our own scripts for the sum over the three lowest branches, isotope scattering (by Tamura's formula), relaxations, force constants and T-matrix", "steps": ["The defect's spin and starting structure were taken from a separate search of ours in VASP, among several structures. By that search's energies in r²SCAN, set against HSE06's band edges, this is its stable charge for Fermi levels from 0.59 to 1.3 eV above the valence-band top, in a gap of 3.14 eV.", "It was relaxed in r²SCAN in supercells of 72 and 256 sites, and from r²SCAN's structure in HSE06 and in PBEsol in 72, each at that method's own lattice constants, in a uniform background charge. Since one k-point can distort a defect in the small supercell, r²SCAN relaxed it there with 3 symmetric ones, and the force that one alone then leaves was taken out of the other two methods' relaxations. Its distances and stretching constants are given for the large supercell in r²SCAN, and for the small one in the other two.", "In each of those, force constants were calculated for the guest and its first neighbours, and for any far-moved or spin-bearing atoms and their neighbours, by moves of ±0.02 Å, with symmetry used for equivalent atoms. In r²SCAN's small supercell that was done for the nearest 21 atoms, out to about the second neighbours, and every method takes the outer ones' part from there. HSE06 and PBEsol take the change from the small supercell to the large one from r²SCAN. Further out, to about 8 Å, the change in the force constants comes from the defect's strain and the pure crystal's third-order constants.", "Each phonon's rate of scattering is the T-matrix's, which holds to all orders for one defect in an endless crystal (after Mingo and others, 2010). It's averaged over the defect's orientations, multiplied by the concentration, and added to the phonon's other rates. A rate that is given for a frequency is a weighted mean over the phonons within about 12% of it, each scaled to it as the fourth power (or within about 20% and as the square, for the pure crystal's). So near a sharp resonance it can be far from the rate at that very frequency. Mass and bonds interfere, so their separate parts don't add up to the whole. A resonance here is a frequency at which one scattering channel's phase shift rises through an odd multiple of π/2, where that channel scatters as strongly as it can. It may be sharp or very broad, and is counted only if the shift goes on by at least 0.1π before it falls back. The shifts are found with the crystal's spectrum smoothed over about 0.2% of its highest frequency, so a resonance that needs a sharper feature of that spectrum, such as a flat band's edge, isn't counted. In 200 tests on coarser grids of frequencies and wavevectors, 96% gave the same result within 3%. In the others the lowest resonance moved by up to 60%, or was found on only one grid.", "The pure crystal was relaxed in each method, at 0 K and with no thermal expansion. HSE06's was relaxed in r²SCAN with the hybrid's change in the forces and stress added, as found in a supercell of 72 atoms.", "Its harmonic force constants come from moving each atom by ±0.02 Å, in r²SCAN in a supercell of 256 atoms. HSE06's and PBEsol's are those, plus the method's own difference from r²SCAN in 72 atoms. Each supercell has one k-point, away from Γ, and a cutoff of 420 eV. The dipoles' long-range part has VASP's Born charges in PBEsol, and the electronic permittivity in r²SCAN from our DFT code. It's multiplied by 1.02 in HSE06 and 0.92 in PBEsol, as fitted to their distant force constants.", "Its third- and fourth-order constants were fitted to the forces in small, randomly shaken supercells, in r²SCAN and in PBEsol. HSE06 has no fit of its own. It takes r²SCAN's, with the third order multiplied by 1.03, the ratio of the two methods' cubic forces in one shaken supercell.", "The conductivity is the lattice's alone, with three-phonon, four-phonon and natural isotope scattering, and is a mean over directions unless one is named. Relaxation times were summed over a mesh of 3,703 wavevectors, except in the three lowest branches, which our own script summed over 6,000 distinct ones that crowd towards Γ. There the three- and four-phonon rates are interpolated, with the three-phonon ones near Γ calculated on meshes two and four times as fine. For longer waves than were calculated, both are taken to fall as the square of the frequency. What the full solution of the Boltzmann equation adds to the relaxation times' result was taken from a mesh of 1,125 wavevectors, and the tunnelling between branches was added."], "known_error": "This method missed our pass mark against measurements at 300 K. For 11 impurities that give few free carriers, r²SCAN's added thermal resistivity is typically off by a factor of 1.6, either way, where the mark was 1.5. The worst three are off by 2.5 to 3, and the conductivity itself typically by 22%. Of 21 pairs of their samples that differ clearly, 15 are in the right order. A twelfth impurity gave no result. It's much worse for dopants that give free carriers. For five in Si, 3C-SiC and GaN, the measured added resistivity is typically four times r²SCAN's, and can be far more, probably because the carriers' own scattering is left out. So these values aren't those of a crystal with that many free carriers. The change in the force constants is cut off beyond the nearest atoms, in every method alike. Against r²SCAN's own forces for a frozen sound wave, on ten dopants, that put the bonds' part of the scattering off by about 10% in the middle of the acoustic band, and by a typical factor of 1.5 (2.7 at worst) at the lowest frequencies tested, either way. Against published calculations of 12 defects, r²SCAN's added resistivity is within 40% for nine. For three shallow dopants it's about two to four times smaller than theirs, which we haven't explained."}, "results": {"r²SCAN": {"mean_conductivity_at_300_K_without_free_carriers_W_per_m_K": {"pure": 412, "1e17 per cm³": 409, "1e18 per cm³": 385, "1e19 per cm³": 270, "1e20 per cm³": 110, "1e21 per cm³": 33.7}, "defects_per_cm3_that_lower_it_by": {"a tenth": 1.6e+18, "half": 2.3e+19}, "with_1e20_defects_per_cm3": {"fall_at_300_K_percent": 73, "added_thermal_resistivity_at_300_K_m_K_per_kW": 6.7, "conductivity_at_300_K_with_part_of_the_scattering_W_per_m_K": {"the change of mass alone": 161, "the change of the bonds alone": 147}, "other_conductivities_W_per_m_K": {"across c, at 300 K": {"pure": 438, "with_defects": 112}, "along c, at 300 K": {"pure": 360, "with_defects": 106}, "at 200 K": {"pure": 898, "with_defects": 166}, "at 400 K": {"pure": 260, "with_defects": 86.8}, "at 600 K": {"pure": 150, "with_defects": 64.9}, "with boundaries that limit free paths to 20 nm, at 300 K": {"pure": 32.1, "with_defects": 20.2}, "with boundaries that limit free paths to 100 nm, at 300 K": {"pure": 93.8, "with_defects": 35.8}, "with boundaries that limit free paths to 1000 nm, at 300 K": {"pure": 233, "with_defects": 53.6}}, "below_which_half_of_the_heat_is_carried_by_relaxation_times_at_300_K": {"frequency_THz": {"pure": 5.1}, "free_path_nm": {"pure": 700}}, "mean_scattering_rates_of_phonons_at_300_K_per_ns": {"2 THz": {"by_the_defects": 1.9, "by_their_mass_alone": 0.78, "by_their_bonds_alone": 0.7, "in_the_pure_crystal": 1.9}, "3 THz": {"by_the_defects": 110, "by_their_mass_alone": 5.5, "by_their_bonds_alone": 4.9, "in_the_pure_crystal": 6.6}, "4 THz": {"by_the_defects": 59, "by_their_mass_alone": 31, "by_their_bonds_alone": 36, "in_the_pure_crystal": 6.6}, "6 THz": {"by_the_defects": 240, "by_their_mass_alone": 360, "by_their_bonds_alone": 94, "in_the_pure_crystal": 22}, "8 THz": {"by_the_defects": 240, "by_their_mass_alone": 93, "by_their_bonds_alone": 180, "in_the_pure_crystal": 30}, "12 THz": {"by_the_defects": 190, "by_their_mass_alone": 71, "by_their_bonds_alone": 190, "in_the_pure_crystal": 100}}}, "lowest_resonance": {"frequency_THz": 3.3}, "the_guest's_neighbours": [{"to": "1 Si", "distance_Å": 2.19, "stretching_constant_eV_per_Å2": 20.0}, {"to": "2 C", "distance_Å": 2.23, "stretching_constant_eV_per_Å2": 9.8}, {"to": "2 Si", "distance_Å": 2.32, "stretching_constant_eV_per_Å2": 11.8}, {"to": "2 C", "distance_Å": 2.4, "stretching_constant_eV_per_Å2": 3.9}, {"to": "2 Si", "distance_Å": 2.46, "stretching_constant_eV_per_Å2": 7.9}, {"to": "1 Si", "distance_Å": 3.34, "stretching_constant_eV_per_Å2": -2.6}], "C's_neighbours_in_the_pure_crystal": [{"to": "3 Si", "distance_Å": 1.88, "stretching_constant_eV_per_Å2": 10.3}, {"to": "1 Si", "distance_Å": 1.89, "stretching_constant_eV_per_Å2": 9.6}], "principal_stiffnesses_against_moving_that_atom_alone_eV_per_Å2": {"Mo": [21.0, 38.3, 38.9], "C in the pure crystal": [25.0, 25.5, 25.5]}}, "HSE06": {"mean_conductivity_at_300_K_without_free_carriers_W_per_m_K": {"pure": 454, "1e17 per cm³": 450, "1e18 per cm³": 421, "1e19 per cm³": 290, "1e20 per cm³": 116, "1e21 per cm³": 35.6}, "defects_per_cm3_that_lower_it_by": {"a tenth": 1.5e+18, "half": 2.1e+19}, "with_1e20_defects_per_cm3": {"fall_at_300_K_percent": 74, "added_thermal_resistivity_at_300_K_m_K_per_kW": 6.4, "conductivity_at_300_K_with_part_of_the_scattering_W_per_m_K": {"the change of mass alone": 170, "the change of the bonds alone": 156}, "other_conductivities_W_per_m_K": {"across c, at 300 K": {"pure": 482, "with_defects": 117}, "along c, at 300 K": {"pure": 396, "with_defects": 113}, "at 200 K": {"pure": 973, "with_defects": 173}, "at 400 K": {"pure": 287, "with_defects": 92.1}, "at 600 K": {"pure": 165, "with_defects": 69.0}, "with boundaries that limit free paths to 20 nm, at 300 K": {"pure": 33.0, "with_defects": 20.7}, "with boundaries that limit free paths to 100 nm, at 300 K": {"pure": 98.2, "with_defects": 37.0}, "with boundaries that limit free paths to 1000 nm, at 300 K": {"pure": 251, "with_defects": 55.8}}, "below_which_half_of_the_heat_is_carried_by_relaxation_times_at_300_K": {"frequency_THz": {"pure": 5.1}, "free_path_nm": {"pure": 820}}, "mean_scattering_rates_of_phonons_at_300_K_per_ns": {"2 THz": {"by_the_defects": 1.8, "by_their_mass_alone": 0.78, "by_their_bonds_alone": 0.65, "in_the_pure_crystal": 1.8}, "3 THz": {"by_the_defects": 93, "by_their_mass_alone": 5.5, "by_their_bonds_alone": 4.5, "in_the_pure_crystal": 6.0}, "4 THz": {"by_the_defects": 58, "by_their_mass_alone": 31, "by_their_bonds_alone": 35, "in_the_pure_crystal": 5.9}, "6 THz": {"by_the_defects": 230, "by_their_mass_alone": 360, "by_their_bonds_alone": 89, "in_the_pure_crystal": 20}, "8 THz": {"by_the_defects": 230, "by_their_mass_alone": 92, "by_their_bonds_alone": 180, "in_the_pure_crystal": 30}, "12 THz": {"by_the_defects": 200, "by_their_mass_alone": 70, "by_their_bonds_alone": 180, "in_the_pure_crystal": 91}}}, "lowest_resonance": {"frequency_THz": 3.3}, "the_guest's_neighbours": [{"to": "1 Si", "distance_Å": 2.18, "stretching_constant_eV_per_Å2": 20.7}, {"to": "2 C", "distance_Å": 2.22, "stretching_constant_eV_per_Å2": 10.6}, {"to": "2 Si", "distance_Å": 2.32, "stretching_constant_eV_per_Å2": 12.3}, {"to": "2 C", "distance_Å": 2.38, "stretching_constant_eV_per_Å2": 4.7}, {"to": "2 Si", "distance_Å": 2.43, "stretching_constant_eV_per_Å2": 8.5}, {"to": "1 Si", "distance_Å": 3.33, "stretching_constant_eV_per_Å2": -2.8}], "C's_neighbours_in_the_pure_crystal": [{"to": "3 Si", "distance_Å": 1.88, "stretching_constant_eV_per_Å2": 10.8}, {"to": "1 Si", "distance_Å": 1.89, "stretching_constant_eV_per_Å2": 10.1}], "principal_stiffnesses_against_moving_that_atom_alone_eV_per_Å2": {"Mo": [21.4, 40.4, 40.8], "C in the pure crystal": [25.8, 26.3, 26.3]}}, "PBEsol": {"mean_conductivity_at_300_K_without_free_carriers_W_per_m_K": {"pure": 415, "1e17 per cm³": 411, "1e18 per cm³": 385, "1e19 per cm³": 265, "1e20 per cm³": 104, "1e21 per cm³": 32.1}, "defects_per_cm3_that_lower_it_by": {"a tenth": 1.5e+18, "half": 2.1e+19}, "with_1e20_defects_per_cm3": {"fall_at_300_K_percent": 75, "added_thermal_resistivity_at_300_K_m_K_per_kW": 7.2, "conductivity_at_300_K_with_part_of_the_scattering_W_per_m_K": {"the change of mass alone": 156, "the change of the bonds alone": 136}, "other_conductivities_W_per_m_K": {"across c, at 300 K": {"pure": 440, "with_defects": 106}, "along c, at 300 K": {"pure": 363, "with_defects": 102}, "at 200 K": {"pure": 888, "with_defects": 154}, "at 400 K": {"pure": 262, "with_defects": 83.3}, "at 600 K": {"pure": 151, "with_defects": 62.7}, "with boundaries that limit free paths to 20 nm, at 300 K": {"pure": 31.6, "with_defects": 19.9}, "with boundaries that limit free paths to 100 nm, at 300 K": {"pure": 92.0, "with_defects": 35.0}, "with boundaries that limit free paths to 1000 nm, at 300 K": {"pure": 230, "with_defects": 52.2}}, "below_which_half_of_the_heat_is_carried_by_relaxation_times_at_300_K": {"frequency_THz": {"pure": 4.9}, "free_path_nm": {"pure": 850}}, "mean_scattering_rates_of_phonons_at_300_K_per_ns": {"2 THz": {"by_the_defects": 2.6, "by_their_mass_alone": 0.92, "by_their_bonds_alone": 0.93, "in_the_pure_crystal": 2.2}, "3 THz": {"by_the_defects": 280, "by_their_mass_alone": 6.8, "by_their_bonds_alone": 7.5, "in_the_pure_crystal": 6.0}, "4 THz": {"by_the_defects": 48, "by_their_mass_alone": 42, "by_their_bonds_alone": 110, "in_the_pure_crystal": 5.8}, "6 THz": {"by_the_defects": 230, "by_their_mass_alone": 300, "by_their_bonds_alone": 100, "in_the_pure_crystal": 23}, "8 THz": {"by_the_defects": 220, "by_their_mass_alone": 77, "by_their_bonds_alone": 180, "in_the_pure_crystal": 35}, "12 THz": {"by_the_defects": 200, "by_their_mass_alone": 77, "by_their_bonds_alone": 180, "in_the_pure_crystal": 100}}}, "lowest_resonance": {"frequency_THz": 3.1}, "the_guest's_neighbours": [{"to": "1 Si", "distance_Å": 2.2, "stretching_constant_eV_per_Å2": 19.2}, {"to": "2 C", "distance_Å": 2.22, "stretching_constant_eV_per_Å2": 9.9}, {"to": "2 Si", "distance_Å": 2.33, "stretching_constant_eV_per_Å2": 11.4}, {"to": "2 C", "distance_Å": 2.37, "stretching_constant_eV_per_Å2": 4.1}, {"to": "2 Si", "distance_Å": 2.43, "stretching_constant_eV_per_Å2": 8.5}, {"to": "1 Si", "distance_Å": 3.36, "stretching_constant_eV_per_Å2": -2.6}], "C's_neighbours_in_the_pure_crystal": [{"to": "3 Si", "distance_Å": 1.88, "stretching_constant_eV_per_Å2": 10.4}, {"to": "1 Si", "distance_Å": 1.9, "stretching_constant_eV_per_Å2": 9.7}], "principal_stiffnesses_against_moving_that_atom_alone_eV_per_Å2": {"Mo": [19.9, 37.5, 38.1], "C in the pure crystal": [23.9, 24.5, 24.5]}}}, "agreement": "At 300 K, 1e20 of these defects per cm³ lower the mean conductivity by 73% in r²SCAN, 74% in HSE06 and 75% in PBEsol. So the methods agree closely on the added resistivity, whose largest value is 1.11 times the smallest. Beside that of the C that it replaces, the guest's mean stiffness is 29% higher in r²SCAN, 31% higher in HSE06 and 31% higher in PBEsol. In every method the changes of mass and of the bonds scatter about equally. The lowest resonance is at 3.3 THz in r²SCAN, 3.3 THz in HSE06 and 3.1 THz in PBEsol.", "structure": {"host": {"cell_in_Å": {"r²SCAN": {"a": 3.076, "c": 10.071}, "HSE06": {"a": 3.069, "c": 10.048}, "PBEsol": {"a": 3.079, "c": 10.08}}, "sites_in_r²SCAN": [["Si", "2a", 0.0, 0.0, 0.0], ["Si", "2b", 0.3333, 0.6667, 0.25], ["C", "2a", 0.0, 0.0, 0.1874], ["C", "2b", 0.3333, 0.6667, 0.4381]], "starting_structure": "a calculated one from the Alexandria database"}, "the_guest's_place_in_r²SCAN_as_fractions_of_the_cell": [0.833, 0.416, 0.362], "nearby_atoms_in_r²SCAN_in_Å_from_the_guest_with_x_along_a_and_y_in_the_plane_of_a_and_b": [["Mo", 0.0, 0.0, 0.0], ["Si", 1.35, 0.78, -1.54], ["C", -0.42, -2.05, 0.76], ["C", -1.99, 0.66, 0.75], ["Si", 1.22, -1.25, 1.53], ["Si", -0.48, 1.68, 1.53], ["C", 1.19, -1.12, -1.75], ["C", -0.38, 1.6, -1.75], ["Si", -2.03, 0.74, -1.18], ["Si", -0.37, -2.13, -1.18], ["Si", -1.98, -1.14, 1.45], ["C", -1.88, -1.08, -1.73], ["Si", 2.65, 1.53, 1.34]]}, "notes": {"on all the methods": ["These values are for this defect alone, spread at random, with no clusters or precipitates. The higher concentrations may be far more than the crystal can dissolve.", "A charged defect comes with free carriers or with other defects that balance its charge, and their own scattering is left out, as is any heat that carriers conduct. For a shallow dopant, the free carriers can scatter more than the dopant does.", "The charge's pull on the ions is included only within the supercell. In 16 tests in r²SCAN, carrying it on to 11 Å by Coulomb's law typically raised the added resistivity by about 10% (from −4 to +21%), so it's probably a little low here, unless other charges screen that pull. The rates at the lowest frequencies typically rose by half, and at most nearly threefold, while some others fell. In 56 more tests it moved the lowest resonance by over 10% in about a tenth, and at most by a factor of two.", "In r²SCAN the guest has moved 1.5 Å off the site of the C that it replaces, so it isn't a plain substitution, and is more like an interstitial beside a vacancy.", "Spin–orbit coupling is left out.", "In r²SCAN, the added resistivity at 1e20 per cm³ changes by 4.8% without the finest mesh of wavevectors, by relaxation times, and by 1.4% if the second neighbours' own force constants come from the strain alone.", "In the small supercell, one k-point leaves a force of up to 0.19 eV/Å in r²SCAN on the structure that was relaxed with several. So the defect feels its periodic images strongly there, and the other methods' differences from r²SCAN are less sure.", "The pure crystal's own force constants and scattering rates were calculated once beforehand, in 392 core-hours, which the runs below leave out.", "VASP prints its BRMIX warning once in a charged cell's first, rough run, since that starts from neutral atoms' density. That one is harmless."]}, "run_times": ["r²SCAN relaxation in VASP, 2 runs (72 to 256 atoms): 316 to 1,349 s each on 32 vCPUs (AMD EPYC, Intel Xeon).", "r²SCAN relaxation in VASP (72 atoms): 93 s on 16 vCPUs (Intel Xeon).", "r²SCAN force constants in VASP, 2 runs (72 atoms): 465 to 2,344 s each on 16 vCPUs (Intel Xeon).", "the change in the force constants, and the supercell's stability, 4 runs: 1 to 4 s each on 4 vCPUs (AMD EPYC, Intel Xeon).", "r²SCAN force constants in VASP, 7 runs (256 atoms): 1,843 to 3,406 s each on 32 vCPUs (AMD EPYC, Intel Xeon).", "the T-matrix, and the Boltzmann equation in phono3py, 3 runs: 246 to 319 s each on 16 vCPUs (AMD EPYC, Intel Xeon).", "the scattering's phase shifts, for any resonances, 3 runs: 60 to 81 s each on 16 vCPUs (AMD EPYC).", "HSE06 relaxation in VASP (72 atoms): 312 s on 16 vCPUs (AMD EPYC).", "HSE06 force constants in VASP, 2 runs (72 atoms): 1,019 to 2,590 s each on 16 vCPUs (AMD EPYC).", "PBEsol relaxation in VASP (72 atoms): 110 s on 16 vCPUs (AMD EPYC).", "PBEsol force constants in VASP (72 atoms): 741 s on 16 vCPUs (AMD EPYC)."]}